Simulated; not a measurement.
{"formula": "C17H12MnNO4", "space_group": "P-1", "property": "Bader charges", "method": {"name": "r²SCAN+rVV10, with Bader's analysis of the density", "program": "our DFT code", "known_error": "In our tests on over 100 crystals, our DFT code's and VASP's mean charges of an element differed by 0.01 e in the median, and by about 0.3 e at most, in perchlorates, where our DFT code's match a calculation with all the electrons."}, "notes": ["Sites are numbered by element in the order of the structure's list, and are given only where an element's atoms differ by 0.05 e or more.", "A Bader charge is not an oxidation state: in a salt it's usually smaller, and in an alloy it also counts how the atoms share the space.", "Our own script averages the atoms' charges, and gives any maximum of the density on a bond between two like atoms of a non-metal or metalloid to those atoms.", "The remaining notes are on the crystal's structure and ground state.", "In a crystal of molecules, the gap in r²SCAN+rVV10 was typically 35 to 45% narrower than by G₀W₀ in our tests."], "values": {"mean_charges_e": {"N": -1.31, "H": 0.06, "Mn": 1.3, "C": 0.25, "O": -1.22}, "charges_of_unlike_sites_e": {"H1": 0.07, "H2": 0.07, "H3": 0.05, "H4": 0.07, "H5": 0.06, "H6": 0.11, "H7": 0.06, "H8": 0.03, "H9": 0.04, "H10": 0.09, "H11": 0.03, "H12": 0.02, "C1": 0.94, "C2": -0.02, "C3": -0.04, "C4": -0.02, "C5": 0.64, "C6": 0.67, "C7": -0.04, "C8": 0.96, "C9": -0.03, "C10": 0.96, "C11": 0.32, "C12": -0.03, "C13": -0.04, "C14": -0.04, "C15": -0.02, "C16": -0.03, "C17": 0.0}, "mean_basin_volumes_Å3": {"N": 11.7, "H": 6.7, "Mn": 8.0, "C": 10.5, "O": 17.7}}, "structure": {"cell": {"a": 7.41, "b": 9.357, "c": 11.104, "alpha": 103.68, "beta": 101.25, "gamma": 98.83}, "sites": [["N", "2i", 0.1689, 0.2701, 0.0633], ["H", "2i", 0.0825, 0.6791, 0.4469], ["H", "2i", 0.1205, 0.4339, 0.7704], ["H", "2i", 0.2702, 0.9413, 0.5027], ["H", "2i", 0.2698, 0.0782, 0.3391], ["H", "2i", 0.252, 0.4822, 0.5405], ["H", "2i", 0.2877, 0.3963, 0.9602], ["H", "2i", 0.2941, 0.565, 0.1764], ["H", "2i", 0.2695, 0.234, 0.5767], ["H", "2i", 0.3377, 0.7587, 0.6328], ["H", "2i", 0.3904, 0.1269, 0.18], ["H", "2i", 0.458, 0.2134, 0.6933], ["H", "2i", 0.4951, 0.2379, 0.5468], ["Mn", "2i", 0.0637, 0.8639, 0.9131], ["C", "2i", -0.0094, 0.2329, 0.2516], ["C", "2i", 0.0302, 0.2477, 0.8415], ["C", "2i", 0.029, 0.3239, 0.7466], ["C", "2i", 0.0822, 0.7401, 0.3755], ["C", "2i", 0.0856, 0.8975, 0.1878], ["C", "2i", 0.1692, 0.3113, 0.9604], ["C", "2i", 0.1873, 0.8865, 0.4059], ["C", "2i", 0.2084, 0.7376, 0.9474], ["C", "2i", 0.1885, 0.9645, 0.3142], ["C", "2i", 0.2654, 0.9809, 0.8938], ["C", "2i", 0.3263, 0.339, 0.169], ["C", "2i", 0.3762, 0.4949, 0.2187], ["C", "2i", 0.3698, 0.5323, 0.6227], ["C", "2i", 0.4192, 0.6875, 0.6738], ["C", "2i", 0.4198, 0.2717, 0.6208], ["C", "2i", 0.4289, 0.2471, 0.2222], ["C", "2i", 0.4712, 0.4391, 0.6764], ["O", "2i", 0.0251, 0.3002, 0.3577], ["O", "2i", 0.0925, 0.9724, 0.0996], ["O", "2i", 0.3073, 0.6582, 0.9695], ["O", "2i", 0.3951, 0.0497, 0.8755]], "relaxed_in": "r²SCAN+rVV10", "starting_structure": "a measured one from the Crystallography Open Database"}, "ground_state": {"method": "r²SCAN+rVV10", "program": "our DFT code", "energy_above_hull_meV_per_atom": 246, "magnetic_order": "none"}, "notes_on_the_results": {"notes": ["The basins leave out 3% of the cell, where the density is under 0.001 electrons per bohr³.", "The remaining notes are on the crystal's structure and ground state.", "Its volume ends 6% smaller than in the measured structure from which it began. The calculation leaves out thermal and zero-point expansion."]}, "run_times": {"this_property": ["Our DFT code, r²SCAN+rVV10 single point with Bader charges (70 atoms, 60 k-points): 58 s on 16 vCPUs (Intel Xeon)."]}}